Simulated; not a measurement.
{"material": "amorphous Ge₁₈Se₈₂", "family": "infrared chalcogenide glasses", "design": {"base": "Se", "second": "Ge", "second_percent": 18, "third": null, "third_percent": 0, "fourth": null, "fourth_percent": 0}, "nominal_atomic_percent": {"Ge": 18.0, "Se": 82.0}, "method": "One cell of this glass, which learned potentials quenched from the melt and DFT then relaxed. One cell's values scatter about the glass's. The melts were cooled under a load, which was chosen to bring six trial glasses near their measured densities. So fast a quench leaves more disorder than a real glass has, and the composition may really crystallise or unmix. The cells were relaxed in r²SCAN+rVV10 at one k-point, without spin, first by VASP and then more tightly by our DFT code, which moved this cell's atoms by up to 2.08 Å. The density, the neighbours, the spectrum and HSE06's levels are our DFT code's, of the cells as it left them. The moduli, the formation energy and any dielectric constant are VASP's, of the cells as VASP had left them. A cell counts as relaxed if no force is over 0.15 eV/Å. A learned potential proposes how the ions follow a strain or a field, and directions in which it slides are pinned. That can leave one cell's modulus a fifth too high. The moduli are Voigt's averages, an upper bound. Neighbours are counted within 0.4 Å of the sum of their covalent radii but not across four-membered rings, and their means are over the atoms. The mean bond length averages each kind of bond's median. The formation energy is from the elements' crystals and molecules, whose runs had their own cutoff and k-meshes, with no correction. The electrons' responses are plain r²SCAN's. The spectrum is our DFT code's, of independent electrons on a 2×2×2 mesh, with the empty bands raised by HSE06's shift. Tauc's line is fitted where α is 100,000 to 400,000 per cm. The index is at 1550 nm, from that spectrum alone. The index leaves out the defects' absorption, below the Tauc gap or under 0.25 eV in r²SCAN. From that cut up to the foot of the range of Tauc's fit, or to 0.2 eV above the cut if that is higher, ε₂ is capped by a curve of Tauc's form, (1 − cut/E)², which is scaled to meet the spectrum there, so that ε₂ falls to zero with no step. That shape is a choice. The cut, and the share of ε₂ that the cap keeps, are the whole glass's. A nearly gapless cell's index can be a fifth from the others'. In plain r²SCAN this cell's gap is 1.25 eV at Γ, but 1.18 eV on the spectrum's mesh, so a gap at Γ overstates its band gap.", "check_against_measurements": {"summary": "Against measurements on chalcogenide films and glasses, this method's mean error, and its root-mean-square error in a change, were: density 3% low and 4% (32 cases, and 1 with no value); Young's modulus 14% low and 20% (32 cases); index 7% high and 11% (18 cases); dielectric constant κ 4% high and 24% (8 cases, and 2 with no value); Tauc gap 22% low and 29% (27 cases). Over amorphous materials of all sorts, they were 1% high and 2% for 50 bond lengths, and 1% high and 13% for 53 coordination numbers. Between like materials the Tauc gap did no better than predicting no change. There were too few cases to judge dielectric constant κ. No formation energy or thermal conductivity was compared. The check didn't have the cap on the spectrum, or our DFT code's relaxation, spectra and levels, so the errors with those are untested.", "properties": {"density": {"bar": "met", "least_change_taken_as_resolved": "10%"}, "Young's modulus": {"bar": "missed, with an error in a change of 20%, against a bar of 13% and 44% for predicting no change", "least_change_taken_as_resolved": "22%"}, "refractive index": {"bar": "missed, with an error in a change of 11%, against a bar of 3.5% and 22% for predicting no change", "least_change_taken_as_resolved": "13%"}, "mean bond length": {"bar": "missed, with an error in a change of 2.7% among films, against a bar of 2% and 22% for predicting no change", "least_change_taken_as_resolved": "4%"}, "mean coordination number": {"bar": "missed, with an error in a change of 13% (15% among films), against a bar of 10% and 69% for predicting no change", "least_change_taken_as_resolved": "17%"}}, "failed": {"Tauc gap, between like materials": "an error in a change of 29%, against a bar of 9% and 24% for predicting no change"}}, "atoms_in_the_cell": {"Ge": 18, "Se": 82}, "density_g_per_cm3": 4.188, "youngs_modulus_gpa": null, "mean_coordination": 2.38, "mean_bond_length_angstrom": 2.371, "formation_energy_ev_per_atom": -0.06, "refractive_index": 2.528, "tauc_gap_ev": 1.638, "bulk_modulus_gpa": null, "shear_modulus_gpa": null, "hse06_gap_between_levels_at_gamma_ev": 1.804, "failures": ["It gave no response to a field. As VASP had left it, its gap in r²SCAN is under 0.25 eV, which is too narrow for a finite field."], "structure_from_the_learned_potential": {"cubic_cell_side_angstrom": 14.489, "positions_angstrom": {"Ge": [[10.902, 6.916, 7.149], [4.698, 11.438, 13.367], [6.651, 2.776, 4.436], [9.38, 2.615, 1.839], [2.225, 7.084, 4.291], [12.155, 11.051, 10.083], [9.9, 12.891, 9.277], [11.848, 1.468, 9.405], [8.643, 14.102, 3.58], [2.461, 12.873, 1.051], [7.061, 8.351, 14.037], [12.996, 3.764, 7.931], [10.134, 8.55, 1.491], [1.33, 9.992, 6.327], [0.817, 1.041, 8.42], [12.95, 7.149, 14.307], [1.028, 10.427, 3.421], [7.206, 9.066, 8.868]], "Se": [[10.19, 6.695, 4.896], [3.797, 11.153, 8.458], [0.3, 1.529, 14.195], [6.885, 10.354, 5.333], [12.547, 10.852, 13.672], [11.819, 1.876, 7.06], [12.85, 9.01, 9.085], [10.997, 3.359, 3.469], [11.835, 3.412, 13.627], [9.868, 0.565, 10.289], [3.851, 4.5, 0.643], [4.305, 0.055, 4.018], [0.395, 12.116, 1.921], [6.88, 4.765, 5.775], [1.701, 7.669, 6.534], [4.585, 6.869, 4.099], [6.611, 6.145, 13.295], [3.369, 0.456, 1.842], [6.787, 11.355, 9.424], [4.203, 12.963, 7.063], [14.007, 6.481, 11.196], [14.114, 9.226, 14.299], [1.743, 4.774, 4.21], [11.894, 6.728, 12.226], [4.702, 3.73, 8.915], [13.844, 0.423, 10.175], [1.428, 10.937, 8.489], [5.957, 9.7, 12.388], [3.829, 2.638, 13.718], [11.243, 10.381, 2.268], [4.316, 2.288, 4.732], [2.364, 6.364, 9.766], [7.939, 11.958, 0.846], [6.774, 3.869, 9.99], [12.067, 3.713, 10.109], [11.301, 9.228, 7.303], [7.111, 3.229, 2.16], [13.088, 5.962, 7.106], [1.101, 0.508, 4.648], [12.607, 1.14, 13.573], [9.331, 8.901, 13.737], [11.471, 6.579, 1.546], [2.934, 10.849, 4.766], [5.564, 13.633, 13.085], [9.807, 4.39, 5.157], [6.745, 13.152, 2.495], [11.952, 12.492, 8.181], [0.47, 13.973, 6.607], [14.232, 2.8, 2.253], [3.792, 7.945, 10.715], [8.076, 1.132, 5.351], [9.08, 8.114, 10.053], [1.336, 8.267, 2.438], [13.652, 11.76, 11.765], [9.55, 3.326, 14.051], [13.547, 0.946, 3.458], [2.698, 0.441, 9.794], [4.592, 0.322, 8.454], [9.023, 10.547, 4.118], [9.272, 6.164, 8.791], [6.622, 1.897, 11.261], [13.913, 4.625, 3.874], [8.183, 7.82, 2.811], [9.916, 12.589, 4.92], [1.964, 13.454, 13.249], [2.654, 11.41, 12.2], [9.968, 11.241, 10.993], [4.065, 11.121, 1.165], [4.645, 5.387, 5.99], [10.068, 0.355, 1.827], [3.149, 4.312, 10.568], [0.375, 5.704, 0.103], [6.207, 2.452, 13.463], [5.261, 7.734, 8.823], [0.236, 4.63, 12.484], [0.838, 3.316, 7.746], [8.1, 12.414, 7.787], [6.344, 8.84, 1.742], [7.87, 13.317, 13.438], [13.831, 10.372, 5.079], [7.536, 8.486, 6.58], [4.286, 6.259, 13.654]]}}, "structure_relaxed_by_dft": {"cubic_cell_side_angstrom": 14.559, "positions_angstrom": {"Ge": [[11.191, 6.661, 6.849], [4.769, 11.201, 13.675], [6.772, 3.411, 4.983], [8.743, 3.159, 1.863], [2.325, 7.13, 4.138], [12.682, 10.84, 9.759], [10.058, 12.491, 9.453], [11.73, 1.319, 9.407], [8.373, 0.144, 4.063], [2.938, 13.386, 1.174], [6.474, 8.001, 14.435], [13.091, 3.654, 8.154], [9.82, 8.68, 0.892], [1.604, 9.968, 6.337], [0.743, 0.894, 8.724], [13.051, 7.775, 14.04], [1.506, 10.647, 3.444], [7.594, 8.28, 8.357]], "Se": [[10.909, 6.675, 4.483], [4.047, 11.331, 8.57], [13.61, 0.899, 13.937], [7.413, 11.418, 5.294], [13.379, 11.547, 13.241], [11.918, 1.88, 7.094], [13.447, 8.931, 8.649], [10.878, 3.339, 2.931], [11.112, 3.553, 13.722], [9.686, 0.25, 9.969], [3.24, 3.912, 0.908], [3.493, 0.102, 4.509], [0.926, 12.484, 2.068], [6.923, 5.204, 6.595], [1.627, 7.594, 6.357], [4.714, 6.772, 4.227], [6.089, 5.7, 14.158], [3.545, 0.862, 2.302], [7.463, 9.964, 10.089], [4.345, 13.212, 7.252], [13.94, 6.642, 10.892], [14.244, 9.807, 14.516], [1.786, 4.818, 3.931], [11.989, 7.465, 11.941], [4.979, 3.61, 9.564], [13.617, 0.143, 10.234], [1.73, 10.815, 8.541], [4.602, 8.865, 13.279], [3.407, 2.34, 13.725], [10.774, 10.857, 0.887], [4.43, 3.002, 5.348], [2.792, 6.497, 9.782], [8.669, 11.908, 1.24], [6.931, 3.285, 10.786], [11.954, 3.554, 10.251], [11.065, 8.906, 7.49], [6.915, 4.331, 2.799], [13.358, 5.689, 7.034], [1.294, 0.988, 5.044], [11.348, 1.17, 13.425], [8.551, 8.517, 13.445], [11.501, 7.036, 1.125], [3.36, 10.769, 4.929], [6.634, 12.042, 12.449], [10.057, 4.476, 4.777], [6.568, 13.17, 3.924], [11.882, 12.244, 7.965], [0.496, 14.159, 6.696], [14.117, 3.564, 1.317], [4.421, 8.185, 9.84], [8.266, 1.785, 5.795], [8.668, 6.492, 9.581], [1.752, 8.524, 2.298], [14.504, 11.461, 11.19], [8.835, 3.749, 14.094], [13.873, 1.138, 1.674], [2.592, 0.258, 10.089], [4.441, 0.537, 8.711], [9.534, 11.36, 4.303], [9.544, 5.153, 7.862], [6.418, 1.228, 11.856], [14.035, 4.599, 3.366], [8.461, 8.138, 2.798], [10.288, 13.518, 4.874], [2.642, 13.942, 13.427], [2.703, 11.704, 12.682], [10.733, 10.974, 11.134], [4.718, 11.819, 1.395], [4.507, 5.33, 6.147], [8.279, 0.849, 1.807], [3.558, 4.736, 11.087], [0.323, 6.225, 14.276], [5.722, 1.714, 14.003], [5.318, 8.035, 7.644], [14.342, 4.881, 12.402], [0.872, 3.226, 8.346], [7.793, 11.921, 8.868], [6.347, 8.918, 2.055], [7.983, 13.192, 13.975], [14.284, 10.602, 5.023], [8.665, 8.727, 6.382], [3.724, 5.96, 14.507]]}}, "structure_as_vasp_had_left_it": {"cubic_cell_side_angstrom": 14.523, "positions_angstrom": {"Ge": [[10.808, 6.891, 7.288], [4.722, 11.369, 13.37], [6.517, 2.713, 4.555], [9.215, 2.815, 1.944], [2.287, 7.048, 4.217], [12.231, 11.115, 10.064], [9.929, 12.963, 9.379], [11.907, 1.452, 9.506], [8.644, 14.183, 3.462], [2.539, 12.758, 1.069], [7.146, 8.333, 14.049], [12.963, 3.758, 7.963], [10.287, 8.61, 1.361], [1.255, 9.822, 6.342], [0.837, 1.109, 8.404], [13.147, 7.255, 14.272], [1.021, 10.342, 3.427], [7.31, 9.205, 8.985]], "Se": [[9.738, 6.554, 5.184], [3.773, 11.009, 8.386], [14.352, 1.611, 13.897], [7.031, 10.401, 5.275], [12.712, 10.898, 13.676], [11.779, 1.837, 7.156], [12.937, 9.104, 8.984], [10.926, 3.453, 3.526], [11.769, 3.841, 14.306], [9.965, 0.567, 10.493], [3.863, 4.515, 0.645], [4.29, 14.427, 4.054], [0.455, 12.103, 1.979], [6.768, 4.657, 5.945], [1.652, 7.479, 6.468], [4.656, 6.848, 4.122], [6.594, 6.155, 13.313], [3.476, 0.318, 1.809], [6.785, 11.488, 9.52], [4.076, 12.959, 7.11], [14.093, 6.543, 11.147], [14.348, 9.3, 14.193], [1.834, 4.701, 4.071], [12.002, 6.897, 12.21], [4.712, 3.708, 8.908], [13.946, 0.403, 10.176], [1.421, 10.718, 8.531], [6.161, 9.786, 12.396], [3.894, 2.638, 13.774], [11.361, 10.528, 1.952], [4.203, 2.104, 4.836], [2.47, 6.49, 9.794], [8.049, 12.015, 0.741], [6.74, 3.916, 10.06], [12.137, 3.713, 10.193], [11.227, 9.221, 7.335], [6.933, 3.331, 2.293], [12.968, 5.908, 7.015], [1.072, 0.44, 4.614], [12.137, 1.612, 13.565], [9.455, 8.665, 13.634], [11.783, 6.736, 1.604], [2.9, 10.718, 4.847], [5.496, 13.607, 13.139], [9.804, 4.209, 5.388], [6.807, 13.127, 2.4], [11.935, 12.579, 8.19], [0.43, 14.037, 6.624], [14.306, 2.766, 2.204], [3.951, 7.992, 10.865], [7.98, 1.019, 5.319], [9.164, 8.232, 10.194], [1.367, 8.201, 2.369], [13.743, 11.856, 11.699], [9.451, 3.906, 14.338], [13.589, 0.885, 3.361], [2.684, 0.54, 9.826], [4.616, 0.198, 8.545], [9.125, 10.672, 4.155], [9.289, 6.202, 9.044], [6.668, 1.92, 11.316], [14.043, 4.533, 3.821], [8.404, 7.697, 2.616], [10.029, 12.753, 4.802], [2.095, 13.34, 13.276], [2.635, 11.283, 12.252], [10.046, 11.274, 11.049], [4.109, 10.977, 1.14], [4.59, 5.469, 6.108], [9.912, 0.57, 1.647], [3.116, 4.358, 10.498], [0.513, 5.751, 14.5], [6.272, 2.417, 13.535], [5.398, 7.809, 8.943], [0.239, 4.667, 12.411], [0.776, 3.371, 7.682], [8.068, 12.621, 7.934], [6.586, 8.898, 1.755], [7.817, 13.316, 13.317], [13.808, 10.202, 5.037], [7.616, 8.599, 6.67], [4.257, 6.24, 13.614]]}}, "notes_on_the_results": {"why_null": "Values of youngs_modulus_gpa, bulk_modulus_gpa and shear_modulus_gpa that aren't known to be sound are left out."}, "run_times": ["melt and quench on a learned NEP in LAMMPS, and an anneal on PET-MAD-S 1.6, 6 runs (100 atoms): 1,032 to 1,072 s each on 4 vCPUs (AMD EPYC).", "r²SCAN+rVV10 relaxation in our DFT code, 6 runs (100 atoms): 120 to 897 s each on 8 vCPUs (AMD EPYC, Intel Xeon).", "r²SCAN optical spectrum and HSE06 levels in our DFT code, 6 runs (100 atoms): 150 to 493 s each on 16 vCPUs (AMD EPYC)."]}